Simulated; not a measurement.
{"formula": "Li2SrIrF8", "space_group": "P-1", "property": "effective masses", "method": {"name": "r²SCAN without spin–orbit coupling or phonons, as the bare bands' conductivity masses, averaged over each edge's carriers at 300 K", "program": "The DFT code and BoltzTraP2 26.3.1"}, "notes": ["A carrier's mass is the harmonic mean over directions.", "The distance to the next band is the least at one k-point, among the states within 0.1 eV of the edge.", "Spin–orbit coupling on its heavy atoms can change the masses markedly.", "The moments are held in their order, which a real crystal may have lost at 300 K. Another order, even of nearly the same energy, can halve or double a heavy mass.", "Values are capped at 50 mₑ. A heavier mass is only rough, and the interpolation's noise can make it far too light.", "The remaining notes are on the crystal's structure and ground state.", "With spin–orbit coupling a gap in r²SCAN is usually too narrow, so it needn't be nearer the real one than the gap without.", "The magnetic orders were compared without spin–orbit coupling, which is strong on Ir, and can change which is lowest.", "r²SCAN can choose the wrong magnetic order, or give one to a crystal that really has none."], "caution": "Some of these results are doubtful; see the notes after them.", "structure": {"cell": {"a": 4.377, "b": 5.417, "c": 7.365, "alpha": 69.88, "beta": 86.23, "gamma": 90.1}, "sites": [["Li", "2i", 0.5062, 0.3925, 0.1851], ["Sr", "1a", 0, 0, 0], ["Ir", "1b", 0, 0, 0.5], ["F", "2i", 0.1007, 0.7502, 0.7595], ["F", "2i", 0.1493, 0.8015, 0.3412], ["F", "2i", 0.3567, 0.2264, 0.4396], ["F", "2i", 0.4724, 0.2644, 0.9788]], "relaxed_in": "r²SCAN", "starting_structure": "a calculated one from the Alexandria database"}, "values": {"electron_mass_mₑ": "over 50", "electron_masses_by_direction_mₑ": {"along a": "over 50", "at 4° from b": "over 50", "at 4° from the normal to the ab plane": "over 50"}, "electron_density_of_states_mass_mₑ": 26, "effective_density_of_conduction_states_at_300_K_per_cm3": 3.3e+21, "distance_to_the_next_conduction_band_of_its_spin_eV": 2.12, "hole_mass_mₑ": 39, "hole_masses_by_direction_mₑ": {"at 15° from c": 24, "at 15° from the normal to the bc plane": 30, "at 2° from the normal to the ac plane": "over 50"}, "hole_density_of_states_mass_mₑ": 19, "effective_density_of_valence_states_at_300_K_per_cm3": 2.1e+21, "distance_to_the_next_valence_band_of_its_spin_eV": 0.04}, "ground_state": {"method": "r²SCAN", "program": "dft", "energy_above_hull_meV_per_atom": 76, "magnetic_order": "antiferromagnetic"}, "notes_on_the_results": {"notes": ["Electrons: 130 mₑ along a, 180 at 4° from b and 1100 at 4° from the normal to the ab plane, with a harmonic mean of 210. Their density-of-states mass, with all bands and valleys, is 25.7 mₑ. At the edge's own wavevector, the next band of its spin lies 2.14 eV higher. Among the states within 0.1 eV of the edge, that vertical distance falls to about 2.12 eV.", "Holes: 24.5 mₑ at 15° from c, 30.4 at 15° from the normal to the bc plane and 240 at 2° from the normal to the ac plane, with a harmonic mean of 38.6. Their density-of-states mass, with all bands and valleys, is 19.4 mₑ. At the edge's own wavevector, the next band of its spin lies 0.08 eV lower. Among the states within 0.1 eV of the edge, that vertical distance falls to about 0.04 eV.", "The gap of these bands, 0.89 eV, is well under HSE06's, 2.50, so their edges may be other states than the real ones, or have other shapes.", "The magnetic cell is twice as large as the crystal's primitive cell. That folds the bands, so the next band can be the same one, brought from another wavevector.", "The remaining notes are on the crystal's structure and ground state.", "The crystal's relaxation moved far from the starting structure.", "Without a U, the gap in r²SCAN of a compound with moments on an open d shell can be several times too narrow."], "on_the_method": {"known_error": "We have no test on magnets or on bands as narrow as its electrons' and holes', whose masses depend strongly on the functional, and whose real carriers often hop as small polarons."}}, "run_times": {"this_property": ["r²SCAN single point with band energies, 4 runs (24 atoms, 150 k-points, spin-polarised): from 17 s (bands at 82 k-points) to 2.3 min (bands at 320 k-points) on 16 vCPUs, summing to 5.0 min.", "BoltzTraP2, band interpolation and Boltzmann transport (24 atoms, 10 bands, 162 irreducible k-points): 5 s on 4 vCPUs (Intel Xeon).", "Together these used 80 vCPU-minutes."]}}